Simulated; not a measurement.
{"formula": "MnO2", "space_group": "I4/m", "property": "refractive index and optical absorption", "method": {"name": "r²SCAN+U by independent particles, moved to HSE06's gap, without excitons, local fields, phonons or spin–orbit coupling", "program": "dft", "known_error": "We have no test on magnets, and in our tests on 54 other crystals with direct gaps over 1.2 eV, it missed the refractive index measured below the gap by 3% on average."}, "notes": ["In a magnet one shift for all transitions is crude, and those within an ion's own shell, which colour many such crystals, are missing.", "The onsets share the error of HSE06's gap. In our tests on 44 magnetic insulators of 3d metals, HSE06 missed the measured gap, mostly an edge of absorption, by 0.7 eV on average, and was usually too wide.", "Coordinates of k are in the reciprocal axes of the conventional cell.", "The remaining notes are on the crystal's structure and ground state.", "In our tests on oxides, the gap in r²SCAN with a U missed measured ones by 0.5 eV on average, and was about as often too wide as too narrow.", "r²SCAN+U can choose the wrong magnetic order, or give one to a crystal that really has none."], "caution": "The crystal's structure or ground state is in some doubt; see the notes after the results.", "structure": {"cell": {"a": 9.717, "c": 2.863}, "sites": [["Mn", "8h", 0.1513, 0.3323, 0], ["O", "8h", 0.0426, 0.6624, 0], ["O", "8h", 0.2966, 0.6555, 0]], "relaxed_in": "r²SCAN+U (U = 1.7 eV on Mn)", "starting_structure": "a calculated one from the Materials Project"}, "values": {"refractive_index_at_long_wavelengths": 2.45, "electronic_permittivity": 5.99, "refractive_index_at_589_nm": 2.61, "refractive_index_at_589_nm_by_polarisation": {"across c": 2.55, "along c": 2.72}, "birefringence_at_long_wavelengths": 0.162, "birefringence_at_589_nm": 0.168, "abbe_number": 11, "onset_of_direct_absorption_at_1_per_μm_eV": 3.13, "onset_above_band_gap_eV": 0.1, "onset_of_direct_absorption_at_10_per_μm_eV": 3.72, "direct_absorption_at_589_nm_per_μm": 0, "efficiency_of_an_ideal_solar_cell_0.5_μm_thick_by_direct_absorption_percent": 3.1}, "measured": ["Measured on MnO2 (phase not stated): refractive index 2.4.", "Measured on MnO2 (phase not stated): refractive index 2.25 (at 589 nm).", "Measured on MnO2 (pyrolusite, P42/mnm): refractive index 2.4 (at 589 nm)."], "ground_state": {"method": "r²SCAN+U", "program": "dft", "energy_above_hull_meV_per_atom": 8, "magnetic_order": "antiferromagnetic"}, "notes_on_the_results": {"notes": ["Every transition is moved up by 1.11 eV, which makes the least direct gap 3.10 eV, as in HSE06. The band gap in HSE06 is 3.03 eV, and without phonons nothing is absorbed between the two.", "The transition across r²SCAN+U's least direct gap, at a point near k = (0.7, 0.3, 0), is weak: its Kane energy 2|p|²/m is 0.03 eV, as a mean over polarisations (0.05 across c and 0.00 along c). No transition at that point up to 3.0 eV higher has a mean Kane energy of 1 eV.", "Some polarisation reaches 1 per μm at 3.11 eV, and at 3.50 eV all of them do, a spread of 0.39 eV. By axis, it is first reached at 3.11 eV across c and 3.50 eV along c.", "Up to 10 eV, the mean ε₂, smoothed, has peaks of 11 at 4.8 eV and 4.4 at 8.5 eV.", "Sunlight (AM1.5G) offers 1.7 mA/cm² above the band gap of 3.03 eV, of which a film 500 nm thick on a mirror, with no reflection at its front, absorbs 1.2 by direct transitions. With only the radiative loss of a perfect absorber with that gap, a film's efficiency would be 3.1%.", "The remaining notes are on the crystal's structure and ground state.", "The crystal lies 8 meV per atom above another structure of this formula, a measured one (COD 1514234) in space group P4_2/mnm."]}, "run_times": {"this_property": ["HSE06 single point with band energies (12 atoms, 81 k-points, bands at 6 k-points, spin-polarised): 32 s on 16 vCPUs (AMD EPYC).", "r²SCAN+U single point with independent-particle optics, 2 runs (12 atoms, 324 k-points, spin-polarised): 37 s (1 k-point for the optics, 37 empty bands) and 3.4 min (52 empty bands) on 16 vCPUs (AMD EPYC).", "Together these used 73 vCPU-minutes."]}}